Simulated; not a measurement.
{"series": "Loss of an alkene from X in TeX2, in the gas", "what_changes": "the ligand X", "about": "These values are gathered from the members' own records, and the series may have further members that aren't given here. A pair of members is compared in the methods that have both. The methods disagree on it if two put it in opposite orders, each by more than any stated margin, and it's otherwise too close to tell if one is within that margin. Signs are counted likewise. A percentage is null where the mean size is within the margin. Agreement between methods doesn't show that they're right.", "quantities": [{"quantity": "the reaction's enthalpy at 298 K, in kJ/mol", "methods_and_checks": ["Single points, in Gaussian bases, on PBE0-D3(BJ) structures, with shared vibrational and spin–orbit terms. CCSD(T) is in a triple-zeta basis, with MP2's correction to quadruple zeta. A member may never have been made. The check that follows covers only the members that are marked as within it. On 16 measured enthalpies of reductive elimination (of H2, CH4, SiH4 or a halogen, mostly from groups 13 and 14), ωB97M-V is off by a mean of 11 kJ/mol (3.7%), and passes the marks that were set beforehand."], "members": [{"member": "Te(NHtBu)2 (X = NHtBu, tert-butylamido)", "ωB97M-V": 70.0, "PBE0-D3(BJ)": 76.5, "r²SCAN-D4": 68.9, "ωB97M(2)": 74.8, "CCSD(T)": 72.8}, {"member": "Te(NEtMe)2 (X = NEtMe, ethylmethylamido)", "ωB97M-V": 78.6, "PBE0-D3(BJ)": 93.5, "r²SCAN-D4": 84.2, "ωB97M(2)": 82.5, "CCSD(T)": 77.7}, {"member": "Te(NEt2)2 (X = NEt2, diethylamido)", "ωB97M-V": 74.9, "PBE0-D3(BJ)": 87.3, "r²SCAN-D4": 78.8, "ωB97M(2)": 78.4, "CCSD(T)": 74.8}, {"member": "Te(NiPr2)2 (X = NiPr2, diisopropylamido)", "ωB97M-V": 62.9, "PBE0-D3(BJ)": 70.6, "r²SCAN-D4": 61.3, "ωB97M(2)": 65.2, "CCSD(T)": 61.3}, {"member": "Te(OEt)2 (X = OEt, ethoxo)", "ωB97M-V": 63.1, "PBE0-D3(BJ)": 75.7, "r²SCAN-D4": 69.5, "ωB97M(2)": 66.2, "CCSD(T)": 61.0}, {"member": "Te(OiPr)2 (X = OiPr, isopropoxo)", "ωB97M-V": 69.5, "PBE0-D3(BJ)": 77.6, "r²SCAN-D4": 73.4, "ωB97M(2)": 73.7, "CCSD(T)": 69.7}, {"member": "Te(OtBu)2 (X = OtBu, tert-butoxo)", "ωB97M-V": 69.4, "PBE0-D3(BJ)": 73.4, "r²SCAN-D4": 71.2, "ωB97M(2)": 73.7, "CCSD(T)": 70.9}], "agreement": {"margin": 4.0, "all methods": {"on_each_member's_sign": {"agree": 7, "disagree": 0}, "on_each_pair's_order": {"agree": 10, "disagree": 0, "too_close_to_tell": 11}}, "PBE0-D3(BJ) against ωB97M-V": {"on_each_member's_sign": {"agree": 7, "disagree": 0}, "on_each_pair's_order": {"agree": 12, "disagree": 0, "too_close_to_tell": 9}, "mean_difference": 9.46, "mean_absolute_difference_as_percent_of_the_mean_size": 13.6, "mean_absolute_difference_in_changes_between_members_as_percent_of_their_mean_size": 69.6}, "r²SCAN-D4 against ωB97M-V": {"on_each_member's_sign": {"agree": 7, "disagree": 0}, "on_each_pair's_order": {"agree": 13, "disagree": 0, "too_close_to_tell": 8}, "mean_difference": 2.7, "mean_absolute_difference_as_percent_of_the_mean_size": 5.0, "mean_absolute_difference_in_changes_between_members_as_percent_of_their_mean_size": 55.4}, "ωB97M(2) against ωB97M-V": {"on_each_member's_sign": {"agree": 7, "disagree": 0}, "on_each_pair's_order": {"agree": 15, "disagree": 0, "too_close_to_tell": 6}, "mean_difference": 3.73, "mean_absolute_difference_as_percent_of_the_mean_size": 5.3, "mean_absolute_difference_in_changes_between_members_as_percent_of_their_mean_size": 14.9}, "CCSD(T) against ωB97M-V": {"on_each_member's_sign": {"agree": 7, "disagree": 0}, "on_each_pair's_order": {"agree": 14, "disagree": 0, "too_close_to_tell": 7}, "mean_difference": -0.0286, "mean_absolute_difference_as_percent_of_the_mean_size": 1.9, "mean_absolute_difference_in_changes_between_members_as_percent_of_their_mean_size": 30.9}}}, {"quantity": "the saddle point's enthalpy over the separate reactants at 298 K, in kJ/mol", "methods_and_checks": ["Single points, in Gaussian bases, on PBE0-D3(BJ) structures, with shared vibrational and spin–orbit terms. CCSD(T) is in a triple-zeta basis, with MP2's correction to quadruple zeta. A member may never have been made. The check that follows covers only the members that are marked as within it. A check on 9 measured activation energies (of β-hydride elimination from alkyls of B, Al and Ga, and of the decay of SiH4, Si2H6 and GeH4) missed its marks, as only 5 gave a saddle in PBE0. With ωB97M-V added for such saddles, 9 of the same cases give one, and ωB97M-V is off by a mean of 10 kJ/mol (6.3%), and most on Si2H6, whose saddle lies under its products. Its changes between like molecules are 83% off, and too few are clear for a verdict."], "members": [{"member": "Te(NHtBu)2 (X = NHtBu, tert-butylamido)", "ωB97M-V": 283.0, "PBE0-D3(BJ)": 254.0, "r²SCAN-D4": 235.3, "ωB97M(2)": 278.3, "CCSD(T)": 266.2}, {"member": "Te(NEtMe)2 (X = NEtMe, ethylmethylamido)", "ωB97M-V": 270.2, "PBE0-D3(BJ)": 252.6, "r²SCAN-D4": 234.9, "ωB97M(2)": 267.1, "CCSD(T)": 258.0}, {"member": "Te(NEt2)2 (X = NEt2, diethylamido)", "ωB97M-V": 265.6, "PBE0-D3(BJ)": 247.7, "r²SCAN-D4": 233.3, "ωB97M(2)": 263.4, "CCSD(T)": 256.6}, {"member": "Te(NiPr2)2 (X = NiPr2, diisopropylamido)", "ωB97M-V": 267.3, "PBE0-D3(BJ)": 251.4, "r²SCAN-D4": 236.6, "ωB97M(2)": 265.0, "CCSD(T)": 258.2}, {"member": "Te(OEt)2 (X = OEt, ethoxo)", "ωB97M-V": 248.8, "PBE0-D3(BJ)": 237.5, "r²SCAN-D4": 217.8, "ωB97M(2)": 246.9, "CCSD(T)": 246.7}, {"member": "Te(OiPr)2 (X = OiPr, isopropoxo)", "ωB97M-V": 237.5, "PBE0-D3(BJ)": 223.2, "r²SCAN-D4": 201.9, "ωB97M(2)": 236.4, "CCSD(T)": 236.7}, {"member": "Te(OtBu)2 (X = OtBu, tert-butoxo)", "ωB97M-V": 224.9, "PBE0-D3(BJ)": 208.0, "r²SCAN-D4": 186.6, "ωB97M(2)": 223.8, "CCSD(T)": 225.9}], "agreement": {"margin": 4.0, "all methods": {"on_each_member's_sign": {"agree": 7, "disagree": 0}, "on_each_pair's_order": {"agree": 15, "disagree": 0, "too_close_to_tell": 6}}, "PBE0-D3(BJ) against ωB97M-V": {"on_each_member's_sign": {"agree": 7, "disagree": 0}, "on_each_pair's_order": {"agree": 17, "disagree": 0, "too_close_to_tell": 4}, "mean_difference": -17.6, "mean_absolute_difference_as_percent_of_the_mean_size": 6.8, "mean_absolute_difference_in_changes_between_members_as_percent_of_their_mean_size": 24.0}, "r²SCAN-D4 against ωB97M-V": {"on_each_member's_sign": {"agree": 7, "disagree": 0}, "on_each_pair's_order": {"agree": 15, "disagree": 0, "too_close_to_tell": 6}, "mean_difference": -35.8, "mean_absolute_difference_as_percent_of_the_mean_size": 14.0, "mean_absolute_difference_in_changes_between_members_as_percent_of_their_mean_size": 26.7}, "ωB97M(2) against ωB97M-V": {"on_each_member's_sign": {"agree": 7, "disagree": 0}, "on_each_pair's_order": {"agree": 18, "disagree": 0, "too_close_to_tell": 3}, "mean_difference": -2.34, "mean_absolute_difference_as_percent_of_the_mean_size": 0.9, "mean_absolute_difference_in_changes_between_members_as_percent_of_their_mean_size": 5.9}, "CCSD(T) against ωB97M-V": {"on_each_member's_sign": {"agree": 7, "disagree": 0}, "on_each_pair's_order": {"agree": 18, "disagree": 0, "too_close_to_tell": 3}, "mean_difference": -7.0, "mean_absolute_difference_as_percent_of_the_mean_size": 2.8, "mean_absolute_difference_in_changes_between_members_as_percent_of_their_mean_size": 32.2}}}]}